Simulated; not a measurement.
{"formula": "Ca3Ni2Si3", "space_group": "Cmcm", "property": "Bader charges", "method": {"name": "r²SCAN, with Bader's analysis of the density", "program": "our DFT code", "known_error": "In our tests on over 100 crystals, our DFT code's and VASP's mean charges of an element differed by 0.01 e in the median, and by about 0.3 e at most, in perchlorates, where our DFT code's match a calculation with all the electrons."}, "notes": ["Sites are numbered by element in the order of the structure's list, and are given only where an element's atoms differ by 0.05 e or more.", "A Bader charge is not an oxidation state: in a salt it's usually smaller, and in an alloy it also counts how the atoms share the space.", "Our own script averages the atoms' charges, and gives any maximum of the density on a bond between two like atoms of a non-metal or metalloid to those atoms.", "Electrons between the atoms, as in an electride, count as an atom's unless the density has a maximum there."], "structure": {"cell": {"a": 4.036, "b": 10.832, "c": 14.179}, "sites": [["Ca", "4c", 0, 0.1383, 0.25], ["Ca", "8f", 0, 0.4348, 0.1077], ["Ni", "8f", 0, 0.2754, 0.6044], ["Si", "4c", 0, 0.8342, 0.25], ["Si", "8f", 0, 0.1697, 0.0385]], "relaxed_in": "r²SCAN", "starting_structure": "a calculated one from the Alexandria database"}, "values": {"mean_charges_e": {"Ca": 1.34, "Ni": -0.96, "Si": -0.7}, "charges_of_unlike_sites_e": {"Si1": -1.28, "Si2": -0.41}, "mean_basin_volumes_Å3": {"Ca": 14.2, "Ni": 18.8, "Si": 24.9}}, "ground_state": {"method": "r²SCAN", "program": "our DFT code", "energy_above_hull_meV_per_atom": 79, "magnetic_order": "none"}, "run_times": {"this_property": ["Our DFT code, r²SCAN single point with Bader charges (16 atoms, 288 k-points): 11 s on 16 vCPUs (AMD EPYC)."]}}